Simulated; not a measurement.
{"formula": "NaLiY2F8", "space_group": "Cmcm", "property": "band gap under pressure", "method": {"name": "r²SCAN, from cells of slightly less and more volume with the shape and atoms relaxed, at 0 K", "program": "dft", "known_error": "In our tests of r²SCAN on nine mostly stiff crystals without moments, the gap's dE/d ln V was on average 1.0 eV from the measured one and its dE/dP 7 meV per GPa, though a soft crystal's error per GPa can be many times that."}, "notes": ["The remaining notes are on the crystal's structure and ground state.", "The gap of a halide in r²SCAN is typically 25 to 35% too narrow, by our tests."], "caution": "Some of these results are doubtful; see the notes after them.", "values": {"gap_slope_with_pressure_meV_per_GPa": 41.2, "gap_slope_with_log_volume_eV": -3.4, "least_direct_gap_slope_with_log_volume_eV": -3.4, "hydrostatic_bulk_modulus_GPa": 82.5}, "structure": {"cell": {"a": 10.447, "b": 8.275, "c": 7.017}, "sites": [["Na", "4c", 0, 0.3388, 0.25], ["Li", "4a", 0, 0, 0], ["Y", "8g", 0.1864, 0.7358, 0.25], ["F", "4c", 0, 0.6067, 0.25], ["F", "4c", 0, 0.913, 0.25], ["F", "8g", 0.2175, 0.4712, 0.25], ["F", "16h", 0.1371, 0.1996, 0.0514]], "relaxed_in": "r²SCAN", "starting_structure": "a measured one from the Crystallography Open Database"}, "ground_state": {"method": "r²SCAN", "program": "dft", "energy_above_hull_meV_per_atom": 15, "band_gap_eV": 8.23, "magnetic_order": "none"}, "notes_on_the_results": {"notes": ["With 2% less and more volume (steps of 0.02 in ln V), and the shape and atoms relaxed, the pressure changes by +1.72 and −1.58 GPa, which is a bulk modulus of 82.5 GPa. Each 1% of volume changes a by 0.30%, b by 0.33% and c by 0.37%.", "The r²SCAN gap changes by +66 meV when squeezed and by −71 meV when stretched, so dE/d ln V is −3.40 eV and dE/dP is 41.2 meV per GPa.", "The gap stays direct, so the least direct gap has nearly the same slope.", "Its elastic constants didn't settle whether the structure is mechanically stable, and these results are for it with its symmetry kept."]}, "run_times": {"this_property": ["r²SCAN relaxation in a fixed cell, 6 runs (24 atoms, 144 k-points): from 11 s (1 step) to 24 s (5 steps) on 16 vCPUs (AMD EPYC), summing to 99 s.", "r²SCAN single point with band energies, 3 runs (24 atoms, 36 k-points): from 5 s to 8 s (both of those: bands at 36 k-points) on 16 vCPUs (AMD EPYC), summing to 21 s.", "Together these used 32 vCPU-minutes."]}}